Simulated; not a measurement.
{"formula": "SrLaMnNbO6", "space_group": "Pc", "property": "altermagnetism and spin splitting", "method": {"name": "r²SCAN+U (U = 1.7 eV on Mn)", "program": "dft", "known_error": "Its classing of a given order agreed with a second analysis for all 137 antiferromagnets in our tests, so it is as sure as the calculated order and structure."}, "notes": ["These values belong to the calculated collinear order, which may well not be the real one, and another order would have others.", "The remaining notes are on the crystal's structure and ground state.", "In our tests on oxides of divalent Mn or Ni, the gap in r²SCAN with a U was mostly too narrow, by up to 1.8 eV.", "r²SCAN+U can choose the wrong magnetic order, or give one to a crystal that really has none."], "structure": {"cell": {"a": 5.677, "b": 5.791, "c": 9.856, "beta": 125.14}, "sites": [["Sr", "2a", 0, 0.213, 0], ["La", "2a", 0.4795, 0.298, 0.4974], ["Mn", "2a", 0.2411, 0.2454, 0.7497], ["Nb", "2a", 0.7423, 0.2465, 0.2502], ["O", "2a", 0.0763, 0.0562, 0.2983], ["O", "2a", 0.4302, 0.4509, 0.2134], ["O", "2a", 0.5091, 0.0391, 0.7026], ["O", "2a", 0.5792, 0.2791, 0.0122], ["O", "2a", 0.8869, 0.2251, 0.4903], ["O", "2a", 0.994, 0.4798, 0.7977]], "relaxed_in": "r²SCAN+U (U = 1.7 eV on Mn)", "starting_structure": "a calculated one from the Materials Project"}, "values": {"is_altermagnet": false, "largest_spin_moment_within_a_sphere_μB": 4.21, "best_other_order_less_best_altermagnet_meV_per_magnetic_atom": -2.4}, "ground_state": {"method": "r²SCAN+U", "program": "dft", "energy_above_hull_meV_per_atom": 0, "magnetic_order": "antiferromagnetic"}, "notes_on_the_results": {"notes": ["In the calculated order, spins are opposed in 1/3 of the Mn–Mn pairs at 5.69 Å and in half at 5.74 Å. The real crystal's pattern can be another.", "It isn't an altermagnet, since a translation takes one spin's atoms to the other's, which makes the two spins' bands the same at every k-point. Of the orders that were searched, the best altermagnet lies 2.4 meV per Mn higher. That compares the best order of each sort on the structure and k-points of the search's rougher runs, and so leaves out what each gains by relaxing."]}}